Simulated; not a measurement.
{"formula": "MgSn3Br8", "space_group": "C222", "property": "electric field gradients and quadrupole couplings", "method": {"name": "r²SCAN+rVV10", "program": "dft", "known_error": "In our tests on 74 crystals, 83 quadrupole couplings of various elements lay typically 10% from the measured ones, and within 25% four times in five, though small ones can be far off."}, "notes": ["The gradients are for atoms at rest. Vzz is the tensor's principal value of largest size. A coupling is the size of eQVzz/h, for the isotope's tabulated quadrupole moment Q (Stone, IAEA, INDC(NDS)-0833, 2021). A site's number counts its element's sites in the structure's order.", "Spin–orbit coupling is left out, which can move the gradients at and beside Sn. In our tests it moved some heavy elements' by next to nothing, and Bi's in Bi₂Se₃ by over half.", "The remaining notes are on the crystal's structure and ground state.", "The gap of a halide in r²SCAN+rVV10 is typically 25 to 35% too narrow, by our tests.", "With spin–orbit coupling a gap in r²SCAN+rVV10 is usually too narrow, so it needn't be nearer the real one than the gap without."], "caution": "Some of these results are doubtful; see the notes after them.", "structure": {"cell": {"a": 8.204, "b": 11.652, "c": 8.368}, "sites": [["Mg", "2a", 0, 0, 0], ["Sn", "2d", 0, 0, 0.5], ["Sn", "4k", 0.25, 0.25, 0.2461], ["Br", "4g", 0, 0.2305, 0], ["Br", "4h", 0, 0.2566, 0.5], ["Br", "8l", 0.2357, -0.0037, 0.2262]], "relaxed_in": "r²SCAN+rVV10", "starting_structure": "a calculated one from the Alexandria database"}, "values": {"sites": {"Mg": {"Vzz_1e21_V_per_m2": -0.114, "asymmetry": 0.09, "isotope": "25Mg", "quadrupole_coupling_size_MHz": 0.547, "highest_NQR_line_MHz": 0.164}, "Sn1": {"Vzz_1e21_V_per_m2": 2.33, "asymmetry": 0.35}, "Sn2": {"Vzz_1e21_V_per_m2": 1.66, "asymmetry": 0.56}, "Br1": {"Vzz_1e21_V_per_m2": 22.5, "asymmetry": 0.91, "Vzz_axis": "towards a neighbouring Sn", "isotope": "79Br", "quadrupole_coupling_size_MHz": 168, "highest_NQR_line_MHz": 94.9}, "Br2": {"Vzz_1e21_V_per_m2": -22.3, "asymmetry": 0.81, "Vzz_axis": "at 90° to its shortest bond (to Sn)", "isotope": "79Br", "quadrupole_coupling_size_MHz": 167, "highest_NQR_line_MHz": 91.9}, "Br3": {"Vzz_1e21_V_per_m2": 4.2, "asymmetry": 0.82, "Vzz_axis": "at 60° to its shortest bond (to Mg)", "isotope": "79Br", "quadrupole_coupling_size_MHz": 31.4, "highest_NQR_line_MHz": 17.3}}}, "ground_state": {"method": "r²SCAN+rVV10", "program": "dft", "energy_above_hull_meV_per_atom": 58, "magnetic_order": "none"}, "notes_on_the_results": {"notes": ["By Löwdin's projections, Br1's p orbital along the axis of Vzz holds 1.64 electrons, and the two across it 1.91 each on average; Br2's p orbital along the axis of Vzz holds 1.94 electrons, and the two across it 1.71 each on average; Br3's p orbital along the axis of Vzz holds 1.78 electrons, and the two across it 1.83 each on average. These counts move charge from anions to cations, so they compare only between sites with like neighbours, and to about 0.03 electron. In our tests such counts followed large changes of a gradient, but not always those of about 10%.", "Where the asymmetry is near 1, Vzz's sign and axis say little."]}, "run_times": {"this_property": ["r²SCAN+rVV10 single point with electric field gradients (12 atoms, 128 k-points): 38 s on 4 vCPUs (Intel Xeon).", "r²SCAN+rVV10 single point (12 atoms, 128 k-points): 65 s on 4 vCPUs (Intel Xeon).", "Together these used 6.9 vCPU-minutes."]}}